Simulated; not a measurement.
{"material": "amorphous SiO₂/largely crystalline HfO₂ with an oxide layer of 75% Ti and 25% Li", "family": "dipole layers between amorphous silica and largely crystalline hafnia", "design": {"dopant": "Li", "codopant": "Ti", "share": 75}, "added_cations_1e14_per_cm2": {"Li": 1.81, "Ti": 5.44}, "method": "Learned potentials made this structure. NEP89 quenched the two films, and PET-MAD relaxed them, and then, with every mass set to 25 u, melted the middle of the stack at 5000 K, held it at 3200 K for 4.5 ps, cooled it to 1400 K in 9 ps and then to 100 K, and relaxed it. r²SCAN at 500 eV (PAW, Γ point, dipole correction) then relaxed it for up to 12 steps, towards 0.12 eV/Å. Atoms tagged 0 stayed where the potentials put them, and those tagged 2 moved as one body. The undoped stacks' and crystalline oxides' values were calculated beforehand in the DFT code, with the same PAW files. A threshold shift is the vacuum step of a blank, which is the same stack with a layer of HfO₂, less this stack's.", "check_against_measurements": "This method missed its check: for six elements, differences between mean shifts were 0.32 V off, where 0.25 was allowed and predicting no change gives 0.44. That supports a large change's direction, and not its size. The other quantities are unchecked. No measured shift was compared for Li. Measured with Ti alone, in other stacks: about +0.25 V for 1 nm of its oxide (Maeng et al., Applied Physics Letters 96, 082905, 2010).", "limits": "There is no silicon channel, gate metal or fixed charge, and the layer was put at the interface by hand. The potentials have no explicit long-range electrostatics. PET-MAD's energies favour large dipoles more than r²SCAN's do, so it probably exaggerates differences between layers. The slab's free faces can set its gap. The melt's height is fixed by an assumed volume for each oxide, which the added thickness mostly repeats.", "note": "This is one small glass. Its step scatters from glass to glass by 0.6 to 1.2 V, depending on the layer, so only the mean of many is a prediction. A state's shares are as the DFT code divides it among the atoms, and another division would give other shares.", "zero_of_the_shifts": "The blank only adds HfO₂ to HfO₂, which should shift nothing, yet its vacuum step lies 0.26 ± 0.05 V from that of the stack with no layer, for an unknown cause. So the zero of these shifts is unsure by about that much, and those from the blank were mostly more negative than the measured ones.", "threshold_shift_of_all_cells_V": {"mean": -0.454, "standard_error": 0.077, "cells": 128, "mean_from_the_stack_with_no_layer": -0.189}, "r2SCAN": {"vacuum_step_hafnia_less_silica_eV": -2.025, "slab_gap_eV": 3.338, "highest_filled_state_shares": {"O": 0.95, "Si": 0.03, "Hf": 0.0, "Ti": 0.01, "Li": 0.0}, "lowest_empty_state_shares": {"O": 0.18, "Si": 0.0, "Hf": 0.03, "Ti": 0.78, "Li": 0.0}, "threshold_shift_V": 0.729, "largest_force_left_eV_per_angstrom": 0.095, "dopants": {"Li": {"effective_coordination_number": 2.93, "oxygen_bond_angstrom": 1.908, "share_of_its_oxygens_on_Si": 0.33, "share_of_its_oxygens_on_Hf": 0.5}, "Ti": {"effective_coordination_number": 3.79, "oxygen_bond_angstrom": 1.848, "share_of_its_oxygens_on_Si": 0.54, "share_of_its_oxygens_on_Hf": 0.33}}, "Si_O_Si_bridges": 38, "oxygens_on_one_Si": 20, "O_O_bonds": 0}, "structure_from_the_learned_potentials": {"cell_angstrom": [10.5, 10.5, 29.0], "elements": "O O Si O O O O Si O O O Si O O O Si O Si Si O O O O O O O Si O Si Si O O O Si O O Si O Si O Si O O O O Si O O Si O Si O O O O Si O O Si O O Si Si O O Si Si O Si Si O O O O Hf O O O O O O O O O Hf Hf O Hf Hf O O Hf O Hf O O O Hf O Hf Hf O O O O O O Hf Hf O O O Hf Hf O O Hf O Hf O O Hf O O O Hf O O O O Hf Hf O Hf O O O Hf O O O O Hf Hf Ti O O O O Li O O Li O O Ti O O O Ti O Ti Ti O Ti", "tags": "100010011000011001001011001001101010111110011001111100111000010011110011221211122212221211122112112121212221221112121211222212211112221121112121111111111111111111111", "positions_angstrom": [[6.467, 9.327, 10.095], [10.329, 9.98, 5.666], [3.38, 1.358, 6.369], [6.757, 5.049, 8.563], [0.368, 9.341, 10.33], [6.169, 8.656, 5.866], [4.841, 9.188, 8.048], [4.735, 6.551, 11.301], [4.056, 6.237, 14.88], [3.032, 5.545, 5.441], [8.821, 7.913, 5.742], [7.364, 7.682, 6.409], [7.902, 3.769, 6.594], [8.453, 7.651, 10.527], [3.485, 1.827, 10.591], [0.332, 0.782, 6.484], [10.494, 8.426, 7.774], [4.389, 2.024, 9.27], [10.331, 9.633, 8.863], [9.469, 2.91, 8.59], [0.166, 6.465, 11.618], [4.723, 3.605, 9.19], [9.006, 2.104, 13.608], [3.751, 9.779, 10.519], [10.488, 4.592, 6.886], [1.016, 7.548, 5.475], [10.006, 3.937, 9.774], [3.54, 8.05, 6.103], [9.413, 3.357, 7.029], [3.318, 4.78, 14.747], [5.783, 1.185, 9.34], [0.295, 0.471, 8.088], [9.912, 3.409, 11.273], [10.304, 8.426, 6.144], [2.813, 4.18, 16.13], [1.853, 0.997, 6.048], [0.009, 10.418, 11.559], [4.482, 8.256, 18.719], [3.104, 0.509, 11.437], [8.296, 5.47, 12.063], [5.892, 3.155, 14.634], [9.912, 2.078, 6.162], [6.963, 6.157, 6.105], [5.578, 5.156, 11.005], [1.006, 4.428, 9.347], [3.625, 4.202, 6.207], [1.872, 6.428, 7.606], [3.165, 6.448, 11.685], [7.748, 8.56, 9.407], [4.772, 7.427, 9.938], [6.113, 4.209, 9.791], [5.96, 1.516, 14.616], [3.558, 1.579, 7.976], [3.666, 2.724, 5.517], [1.244, 10.33, 14.766], [4.885, 9.014, 9.651], [10.065, 9.608, 12.922], [4.324, 0.111, 5.902], [2.386, 6.914, 6.122], [5.187, 4.408, 6.574], [7.48, 7.823, 8.008], [0.378, 9.069, 14.259], [4.714, 9.126, 6.447], [2.556, 3.998, 7.43], [4.629, 8.924, 14.704], [9.188, 6.271, 10.982], [4.391, 7.631, 15.633], [1.502, 0.548, 11.708], [6.7, 4.818, 6.951], [1.29, 4.928, 7.842], [1.335, 7.843, 13.768], [8.677, 9.845, 9.031], [6.399, 5.765, 23.495], [1.149, 8.519, 21.734], [2.898, 3.835, 18.057], [1.141, 5.791, 21.543], [9.285, 0.851, 11.041], [0.984, 4.827, 17.929], [5.753, 7.413, 16.496], [4.653, 8.521, 21.723], [4.652, 0.546, 21.538], [6.399, 0.515, 23.49], [6.875, 3.774, 13.468], [2.897, 5.766, 23.489], [9.902, 9.639, 22.032], [8.147, 1.802, 23.127], [2.861, 4.737, 19.894], [8.148, 7.051, 23.125], [0.997, 0.671, 19.454], [8.166, 4.375, 17.914], [9.926, 8.635, 15.546], [4.649, 1.804, 23.121], [4.648, 3.27, 21.732], [4.884, 0.579, 19.127], [4.433, 3.741, 14.147], [9.899, 8.204, 23.559], [4.38, 2.457, 18.535], [8.233, 0.444, 19.43], [6.397, 8.206, 23.547], [4.539, 6.353, 19.535], [4.649, 7.056, 23.116], [8.315, 9.668, 17.839], [6.397, 2.956, 23.556], [9.708, 1.826, 19.165], [1.145, 3.267, 21.732], [9.896, 5.762, 23.495], [8.155, 8.516, 21.734], [6.434, 8.552, 17.98], [9.894, 4.386, 22.025], [9.896, 2.954, 23.552], [6.43, 4.585, 19.914], [8.294, 7.128, 17.482], [8.165, 5.896, 19.405], [2.895, 4.387, 22.025], [9.979, 9.913, 19.948], [2.902, 8.205, 23.546], [1.274, 1.102, 16.263], [9.902, 0.513, 23.504], [10.004, 3.449, 17.99], [9.669, 7.152, 19.684], [2.896, 2.955, 23.552], [2.902, 9.638, 22.021], [8.154, 0.54, 21.547], [4.65, 5.791, 21.539], [6.452, 9.862, 19.863], [1.147, 1.802, 23.124], [2.903, 0.514, 23.489], [10.296, 2.414, 16.342], [5.35, 10.272, 17.429], [6.782, 1.776, 18.929], [6.17, 3.562, 18.153], [6.399, 4.387, 22.026], [8.145, 3.262, 21.732], [1.146, 7.053, 23.123], [0.839, 7.65, 17.896], [3.182, 1.34, 15.953], [8.146, 5.79, 21.543], [0.868, 6.156, 19.463], [3.107, 8.049, 16.58], [2.903, 10.216, 19.602], [1.144, 0.544, 21.543], [6.228, 3.643, 16.134], [6.405, 9.639, 22.021], [4.336, 0.354, 14.72], [7.364, 1.124, 10.36], [7.466, 6.343, 14.529], [5.621, 7.081, 12.533], [6.504, 7.097, 19.439], [2.6, 7.253, 19.597], [7.641, 0.786, 13.791], [1.124, 10.146, 17.684], [9.88, 4.578, 19.914], [7.202, 6.076, 16.255], [6.979, 1.237, 12.009], [2.052, 5.003, 13.739], [1.648, 6.422, 12.672], [7.221, 3.124, 10.355], [3.779, 0.52, 12.886], [9.214, 5.363, 9.648], [2.584, 8.574, 18.217], [1.606, 2.232, 18.29], [8.401, 2.932, 12.32], [6.82, 5.748, 13.135], [4.655, 5.063, 18.012], [9.665, 8.317, 17.35]]}, "structure_after_r2SCAN": {"cell_angstrom": [10.5, 10.5, 29.0], "elements": "O O Si O O O O Si O O O Si O O O Si O Si Si O O O O O O O Si O Si Si O O O Si O O Si O Si O Si O O O O Si O O Si O Si O O O O Si O O Si O O Si Si O O Si Si O Si Si O O O O Hf O O O O O O O O O Hf Hf O Hf Hf O O Hf O Hf O O O Hf O Hf Hf O O O O O O Hf Hf O O O Hf Hf O O Hf O Hf O O Hf O O O Hf O O O O Hf Hf O Hf O O O Hf O O O O Hf Hf Ti O O O O Li O O Li O O Ti O O O Ti O Ti Ti O Ti", "tags": "100010011000011001001011001001101010111110011001111100111000010011110011221211122212221211122112112121212221221112121211222212211112221121112121111111111111111111111", "positions_angstrom": [[6.454, 9.347, 10.097], [10.329, 9.98, 5.666], [3.38, 1.358, 6.369], [6.757, 5.049, 8.563], [0.342, 9.318, 10.338], [6.169, 8.656, 5.866], [4.841, 9.188, 8.048], [4.701, 6.633, 11.293], [3.886, 6.466, 14.856], [3.032, 5.545, 5.441], [8.821, 7.913, 5.742], [7.364, 7.682, 6.409], [7.902, 3.769, 6.594], [8.394, 7.662, 10.537], [3.298, 1.897, 10.542], [0.332, 0.782, 6.484], [10.494, 8.426, 7.774], [4.324, 2.045, 9.303], [10.331, 9.633, 8.863], [9.469, 2.91, 8.59], [0.165, 6.568, 11.587], [4.723, 3.605, 9.19], [8.947, 2.53, 13.662], [3.738, 9.86, 10.551], [10.488, 4.592, 6.886], [1.016, 7.548, 5.475], [10.005, 3.949, 9.75], [3.54, 8.05, 6.103], [9.413, 3.357, 7.029], [3.188, 4.986, 14.733], [5.7, 1.208, 9.543], [0.295, 0.471, 8.088], [9.862, 3.409, 11.241], [10.304, 8.426, 6.144], [2.731, 4.362, 16.124], [1.853, 0.997, 6.048], [-0.066, 10.376, 11.566], [4.414, 8.516, 18.679], [3.019, 0.586, 11.435], [8.352, 5.487, 12.063], [5.777, 3.466, 14.64], [9.912, 2.078, 6.162], [6.963, 6.157, 6.105], [5.545, 5.253, 10.976], [1.008, 4.433, 9.351], [3.625, 4.202, 6.207], [1.872, 6.428, 7.606], [3.157, 6.516, 11.754], [7.731, 8.594, 9.391], [4.692, 7.5, 9.936], [6.074, 4.262, 9.794], [5.919, 1.836, 14.676], [3.558, 1.579, 7.976], [3.666, 2.724, 5.517], [0.984, 10.5, 14.794], [4.862, 9.086, 9.659], [9.958, 9.593, 12.935], [4.324, 0.111, 5.902], [2.386, 6.914, 6.122], [5.187, 4.408, 6.574], [7.48, 7.823, 8.008], [0.254, 9.143, 14.31], [4.714, 9.126, 6.447], [2.556, 3.998, 7.43], [4.55, 9.141, 14.625], [9.206, 6.319, 10.942], [4.276, 7.871, 15.57], [1.425, 0.515, 11.752], [6.7, 4.818, 6.951], [1.29, 4.928, 7.842], [1.3, 7.982, 13.83], [8.688, 9.832, 8.989], [6.337, 6.07, 23.464], [1.087, 8.824, 21.704], [2.835, 4.09, 18.051], [1.079, 6.096, 21.512], [9.196, 0.776, 11.047], [0.928, 5.092, 17.908], [5.635, 7.634, 16.431], [4.591, 8.826, 21.692], [4.59, 0.85, 21.507], [6.338, 0.82, 23.46], [6.749, 4.11, 13.49], [2.835, 6.071, 23.458], [9.84, 9.944, 22.001], [8.085, 2.106, 23.097], [2.783, 5.023, 19.875], [8.086, 7.355, 23.094], [0.942, 0.933, 19.426], [8.106, 4.553, 17.914], [9.847, 8.684, 15.616], [4.587, 2.108, 23.091], [4.586, 3.574, 21.702], [4.832, 0.81, 19.065], [4.303, 3.959, 14.128], [9.837, 8.508, 23.529], [4.31, 2.689, 18.478], [8.168, 0.676, 19.393], [6.335, 8.511, 23.516], [4.451, 6.626, 19.51], [4.587, 7.36, 23.086], [8.253, 9.825, 17.845], [6.335, 3.261, 23.525], [9.632, 2.076, 19.162], [1.083, 3.571, 21.701], [9.834, 6.066, 23.464], [8.093, 8.82, 21.704], [6.342, 8.751, 17.92], [9.832, 4.69, 21.994], [9.834, 3.259, 23.522], [6.365, 4.825, 19.876], [8.087, 7.274, 17.427], [8.067, 6.112, 19.341], [2.834, 4.692, 21.994], [9.922, 10.177, 19.923], [2.84, 8.51, 23.515], [1.199, 1.307, 16.202], [9.84, 0.818, 23.473], [9.97, 3.675, 17.968], [9.563, 7.456, 19.435], [2.834, 3.26, 23.521], [2.84, 9.943, 21.99], [8.092, 0.845, 21.516], [4.588, 6.095, 21.509], [6.387, 10.117, 19.83], [1.085, 2.107, 23.093], [2.841, 0.819, 23.458], [10.215, 2.621, 16.347], [5.301, 10.51, 17.364], [6.716, 2.002, 18.857], [6.095, 3.799, 18.126], [6.337, 4.692, 21.996], [8.083, 3.567, 21.701], [1.084, 7.357, 23.093], [0.836, 7.902, 17.876], [3.096, 1.513, 15.847], [8.084, 6.095, 21.512], [0.82, 6.43, 19.414], [3.029, 8.34, 16.529], [2.855, 10.484, 19.61], [1.082, 0.848, 21.512], [6.125, 4.043, 16.108], [6.344, 9.943, 21.99], [4.344, 0.588, 14.684], [7.32, 1.234, 10.542], [7.545, 6.692, 14.477], [5.608, 7.231, 12.489], [6.419, 7.346, 19.427], [2.538, 7.538, 19.599], [7.67, 1.189, 13.935], [1.141, 10.414, 17.675], [9.816, 4.899, 19.892], [7.03, 6.257, 16.146], [6.981, 1.465, 12.178], [1.892, 5.142, 13.757], [1.609, 6.581, 12.694], [7.187, 3.219, 10.411], [3.735, 0.725, 12.867], [9.228, 5.39, 9.629], [2.505, 8.84, 18.173], [1.52, 2.517, 18.302], [8.334, 3.327, 12.348], [6.883, 6.031, 13.121], [4.572, 5.317, 18.007], [9.525, 8.406, 17.441]]}, "run_times": ["melt and quench of 2 cells with the learned potential PET-MAD, 64 runs (165 atoms): 2,270 to 5,485 s each on 4 vCPUs (AMD EPYC, Intel Xeon).", "r²SCAN relaxation, 128 runs (165 atoms): 124 to 843 s each on 16 vCPUs (AMD EPYC, Intel Xeon).", "HSE06 single point, 4 runs (165 atoms): 485 to 1,230 s each on 16 vCPUs (AMD EPYC, Intel Xeon)."]}